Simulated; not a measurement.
{"formula": "Na4P2S6", "space_group": "C2/m", "property": "phonon spectrum", "method": {"name": "harmonic phonons by finite displacements in r²SCAN", "program": "The DFT code for the forces and phonopy 4.13 for the interpolation, with our own scripts for the force constants and sums", "known_error": "In our tests of r²SCAN on insulators without moments, the highest optical frequency at Γ, without any longitudinal shift, was typically 1.3% from the measured one (91 crystals) and the entropy at 298 K 1.2% (62), with nine in ten within about 6 and 4%, but one soft polar mode was 30% too low."}, "notes": ["The force constants are from frozen waves at 6 distinct wavevectors, on a superlattice that is at least 13 Å across.", "The LO–TO splitting is from Born charges and ε∞ found by perturbation theory with r²SCAN.", "The optical frequencies at Γ are without the shift of the longitudinal modes.", "The sums over the modes are given whether or not the crystal survives to each temperature, and leave out anharmonicity and thermal expansion.", "An instability between the calculated wavevectors could be missed, as could a weak one to a uniform strain.", "The Debye temperature is that of a Debye spectrum with the same mean frequency, and can lie far from the usual one, which rests on the sound waves.", "The dispersion's lines are in the reciprocal axes of the conventional cell, and run from Γ up to the wave that doubles the primitive cell. A point with * is interpolated, which is least sure for the lowest branches, and can make a real mode imaginary. At ζ = 0 the longitudinal modes have their shift for that direction.", "Wavevectors q are in the reciprocal axes of the conventional cell. After ≡ comes the shortest equivalent one.", "The remaining notes are on the crystal's structure and ground state.", "The gap in r²SCAN is typically 20 to 30% too narrow, by our tests."], "caution": "The crystal's structure or ground state is in some doubt; see the notes after the results.", "structure": {"cell": {"a": 6.747, "b": 11.214, "c": 7.53, "beta": 107.03}, "sites": [["Na", "4g", 0, 0.1627, 0], ["Na", "4h", 0, 0.3159, 0.5], ["P", "4i", 0.4457, 0, 0.8421], ["S", "4i", 0.2947, 0, 0.2426], ["S", "8j", 0.2232, 0.3488, 0.2314]], "relaxed_in": "r²SCAN", "starting_structure": "a calculated one from the Materials Project"}, "values": {"has_imaginary_modes": false, "highest_frequency_cm-1": 612, "optical_frequencies_at_gamma_cm-1": [58, 94, 100, 111, 114, 122, 140, 141, 146, 149, 158, 160, 160, 164, 174, 176, 183, 185, 202, 213, 214, 234, 250, 259, 275, 305, 375, 443, 546, 571, 571, 571, 571], "highest_longitudinal_frequency_at_gamma_cm-1": 611, "frequencies_at_zone_boundary_cm-1": {"q = (0, 0, 1/2)": [43, 48, 61, 75, 77, 86, 110, 114, 118, 134, 138, 142, 152, 158, 158, 163, 168, 172, 176, 183, 193, 205, 209, 232, 234, 251, 263, 273, 315, 376, 458, 546, 569, 570, 573, 573], "q = (1/2, 1/2, 0)": [44, 68, 75, 88, 91, 98, 103, 116, 121, 123, 133, 140, 144, 158, 159, 167, 174, 179, 182, 186, 190, 199, 212, 215, 236, 255, 258, 272, 292, 374, 441, 546, 578, 579, 588, 602], "q = (1/2, 1/2, 1/2)": [57, 64, 76, 80, 85, 91, 97, 111, 123, 132, 137, 139, 146, 153, 157, 166, 170, 180, 188, 191, 196, 197, 205, 216, 233, 254, 260, 273, 297, 376, 442, 546, 575, 586, 587, 597], "q = (1, 0, 0) ≡ (0, 1, 0)": [60, 71, 74, 86, 90, 97, 104, 109, 113, 136, 136, 141, 149, 155, 161, 162, 173, 174, 179, 183, 197, 204, 213, 218, 242, 250, 258, 269, 290, 374, 439, 546, 575, 583, 588, 612], "q = (1, 0, 1/2) ≡ (0, 1, 1/2)": [60, 75, 77, 83, 91, 91, 98, 117, 122, 124, 132, 149, 151, 152, 153, 158, 175, 179, 180, 190, 194, 203, 207, 209, 240, 246, 262, 272, 297, 375, 441, 546, 584, 584, 593, 595]}, "dispersion_cm-1": {"(ζ, 0, 0)": {"ζ = 0": [0, 0, 0, 58, 94, 100, 111, 119, 122, 140, 141, 146, 153, 158, 160, 160, 167, 176, 181, 185, 196, 202, 213, 214, 240, 250, 259, 275, 305, 375, 445, 546, 571, 571, 571, 602], "ζ = 1/2*": [60, 65, 70, 80, 88, 101, 102, 116, 121, 128, 133, 140, 148, 157, 165, 165, 169, 175, 184, 186, 187, 204, 212, 212, 239, 254, 259, 269, 292, 374, 442, 546, 578, 579, 591, 598], "ζ = 1": [60, 71, 74, 86, 90, 97, 104, 109, 113, 136, 136, 141, 149, 155, 161, 162, 173, 174, 179, 183, 197, 204, 213, 218, 242, 250, 258, 269, 290, 374, 439, 546, 575, 583, 588, 612]}, "(0, ζ, 0)": {"ζ = 0": [0, 0, 0, 58, 94, 103, 111, 114, 122, 140, 142, 146, 149, 158, 160, 164, 170, 174, 183, 185, 202, 202, 213, 214, 234, 255, 259, 275, 305, 375, 443, 546, 571, 571, 571, 611], "ζ = 1/2*": [33, 46, 65, 66, 89, 99, 112, 120, 126, 128, 129, 136, 153, 158, 160, 166, 169, 175, 180, 194, 196, 204, 211, 216, 238, 249, 263, 272, 297, 375, 441, 546, 572, 577, 581, 612], "ζ = 1": [60, 71, 74, 86, 90, 97, 104, 109, 113, 136, 136, 141, 149, 155, 161, 162, 173, 174, 179, 183, 197, 204, 213, 218, 242, 250, 258, 269, 290, 374, 439, 546, 575, 583, 588, 612]}, "(0, 0, ζ)": {"ζ = 0": [0, 0, 0, 58, 94, 100, 111, 116, 122, 140, 141, 146, 150, 158, 160, 160, 166, 174, 176, 185, 202, 212, 213, 214, 239, 250, 259, 275, 316, 375, 458, 546, 571, 571, 571, 571], "ζ = 1/4*": [28, 30, 51, 61, 91, 92, 102, 113, 130, 136, 139, 143, 151, 157, 162, 165, 167, 175, 176, 183, 189, 208, 212, 225, 237, 250, 262, 274, 316, 375, 458, 546, 569, 570, 572, 572], "ζ = 1/2": [43, 48, 61, 75, 77, 86, 110, 114, 118, 134, 138, 142, 152, 158, 158, 163, 168, 172, 176, 183, 193, 205, 209, 232, 234, 251, 263, 273, 315, 376, 458, 546, 569, 570, 573, 573]}}, "density_of_states": {"bin_width_cm-1": 40, "percent_of_modes": [1, 9, 13, 17, 19, 10, 9, 3, 0, 3, 0, 3, 0, 3, 10, 1]}, "mean_frequency_cm-1": 232, "mean_frequency_by_element_cm-1": {"Na": 148, "P": 412, "S": 229}, "debye_temperature_of_the_mean_frequency_K": 446, "widest_gap_cm-1": 87, "branch_groups": [{"branches": 28, "range_cm-1": [0, 276], "kinetic_energy_percent": {"S": 51, "Na": 43}}, {"branches": 1, "range_cm-1": [290, 316], "kinetic_energy_percent": {"S": 54, "P": 41}}, {"branches": 1, "range_cm-1": [374, 377], "kinetic_energy_percent": {"S": 75, "P": 24}}, {"branches": 1, "range_cm-1": [439, 458], "kinetic_energy_percent": {"S": 77, "P": 23}}, {"branches": 1, "range_cm-1": [545, 546], "kinetic_energy_percent": {"P": 70, "S": 30}}, {"branches": 4, "range_cm-1": [568, 612], "kinetic_energy_percent": {"P": 64, "S": 36}}], "zero_point_energy_meV_per_atom": 43.2, "vibrational_free_energy_meV_per_atom": {"50 K": 43, "100 K": 40, "200 K": 24, "298 K": -2, "600 K": -121, "1000 K": -337}, "vibrational_entropy_J_per_K_mol_atoms": {"50 K": 2.9, "100 K": 9.5, "200 K": 20.9, "298 K": 29.2, "600 K": 45.4, "1000 K": 57.8}, "isochoric_heat_capacity_J_per_K_mol_atoms": {"50 K": 5.9, "100 K": 13.3, "200 K": 19.4, "298 K": 21.9, "600 K": 24.0, "1000 K": 24.6}, "isochoric_specific_heat_at_298_K_J_per_g_K": 0.758, "mean_on_site_force_constant_N_per_m": {"Na": 33, "P": 380, "S": 140}, "rms_displacement_along_one_axis_at_298_K_Å": {"Na": 0.153, "P": 0.104, "S": 0.128}, "rms_displacement_along_one_axis_at_0_K_Å": {"Na": 0.075, "P": 0.048, "S": 0.059}, "rms_displacement_by_axis_at_298_K_Å": {"Na": {"a": 0.153, "b": 0.156, "c": 0.148}, "P": {"a": 0.106, "b": 0.103, "c": 0.102}, "S": {"a": 0.128, "b": 0.128, "c": 0.126}}}, "ground_state": {"method": "r²SCAN", "program": "dft", "energy_above_hull_meV_per_atom": 0, "magnetic_order": "none"}, "notes_on_the_results": {"notes": ["The zone's boundary is listed only where a wave doubles the cell. The softest mode there has 62% of its kinetic energy on S, 21% on Na and 17% on P, and moves the atoms mostly along b.", "The remaining notes are on the crystal's structure and ground state.", "Learned potentials relaxed some other structures of this formula and put them higher, and DFT didn't calculate them, so one may still be lower."]}, "run_times": {"this_property": ["r²SCAN single point, 23 runs (12 atoms, 4×4×4 k-mesh): 15 to 26 s each on 4 vCPUs (AMD EPYC), summing to 7.7 min.", "r²SCAN single point, 67 runs (24 atoms, 32 k-points): 9 to 15 s each on 16 vCPUs (AMD EPYC), summing to 13 min.", "r²SCAN DFPT permittivity and Born charges with their ground state (12 atoms, 32 k-points, further k-points of its own for the field's response): 21 s on 16 vCPUs (AMD EPYC).", "phonopy, phonon spectrum and thermal properties from given force constants (12 atoms): 3 s on 4 vCPUs (AMD EPYC).", "phonopy, phonon density of states from given force constants (12 atoms): 2 s on 4 vCPUs (AMD EPYC).", "phonopy, phonon dispersion from given force constants (12 atoms): 2 s on 4 vCPUs (AMD EPYC).", "Together these used 4.1 vCPU-hours."]}}